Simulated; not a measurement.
{"conductor": "RhAl (CsCl type)", "boundary": "Σ9 (552)/(-1-12)[1-10] asymmetric tilt boundary", "disorientation_deg": 38.9, "series": ["The resistance of grain boundaries in RhAl (CsCl type): the misorientation of the (114) twin, on other planes through [1-10]", "The resistance of the Σ9 (552)/(-1-12)[1-10] asymmetric tilt boundary in cubic conductors"], "method": "Landauer transmission at zero bias between two semi-infinite perfect crystals, from plane-wave PAW DFT in our DFT code, in r²SCAN, PBEsol and LAK (the meta-GGA of Lebeda, Aschebrock and Kümmel), all on one structure. The junction's potential comes from a slab of 236 atoms, with about 15 Å or more of each crystal, k-points that span 57 Å or more, Fermi–Dirac occupations at 300 K and no search for lower electronic states. Each crystal's potential comes from a bulk run of its own. The plane waves fade out smoothly around 450 eV in r²SCAN, 360 eV in PBEsol and 570 eV in LAK. The conductance per area, G, is averaged over the electrons' energies at 300 K, with the atoms at rest, and is summed over 523 inequivalent k-points in r²SCAN, which the program refined. With G₁ and G₂ the perfect crystals' ballistic conductances, the specific resistance is 1/G − (1/G₁ + 1/G₂)/2, a formula that takes the arriving electrons' directions to be randomised. 1 fΩ m² is 10⁻¹⁵ Ω m². In r²SCAN, PBEsol and LAK we left out the program's second self-consistent run, at 300 K and on refined k-points.", "structure_found_by": "The clean boundary is flat, ordered and at 0 K. 314 trials on interatomic potentials, ranked by the learned potential PET-MAD, proposed its forms, at the crystal's own composition. r²SCAN relaxed the best in a periodic bicrystal, whose boundaries are about 13 Å apart, and this is the lowest that ended soundly, or the simplest that ties with it. It was then set between two perfect crystals at r²SCAN's lattice, which were held at the offset of that bicrystal's grains, and r²SCAN relaxed the 19 Å between them again, in a slab with about 7 Å or more of each.", "tests": "On 15 ordered grain boundaries in 11 conductors, 25 Å of each crystal in the slab changed the resistance by at most 0.5%. Relaxing a region about 10 Å thicker around each of those boundaries changed its resistance by at most 2%. As a second code, SIESTA with TBtrans repeated 200 of our smaller ordered boundaries in PBEsol, on the same structures and by the same formula. Of those, 95 had a guest, and 183 were drawn at random. It gave no result on 2 more. Our DFT code's whole resistance differed from SIESTA's by a median 1.3%, and by at most 20%.", "lab_check": "We found no usable measurement of the resistance of a boundary or fault in such a compound. On elemental metals' clean boundaries this method missed its lab check, as in earlier studies, since real polycrystals resisted up to several times as much.", "results": {"r²SCAN": {"specific_resistance_fOhm_m2": 3.86, "conductance_per_fOhm_m2": 0.1607, "perfect_crystal's_ballistic_conductance_per_fOhm_m2": {"lower grain": 0.418, "upper grain": 0.429}, "percent_of_channels_reflected": {"lower grain": 61.5, "upper grain": 62.5}, "percent_that_must_reflect_for_want_of_a_channel_at_the_same_wavevector_of_this_cell": {"lower grain": 12.0, "upper grain": 14.0}, "program's_estimate_of_the_k_sum's_error_in_the_conductance_percent": 0.6}, "PBEsol": {"specific_resistance_fOhm_m2": 3.7, "conductance_per_fOhm_m2": 0.1663, "perfect_crystal's_ballistic_conductance_per_fOhm_m2": {"lower grain": 0.427, "upper grain": 0.438}, "percent_of_channels_reflected": {"lower grain": 61.0, "upper grain": 62.0}, "percent_that_must_reflect_for_want_of_a_channel_at_the_same_wavevector_of_this_cell": {"lower grain": 12.0, "upper grain": 14.0}, "program's_estimate_of_the_k_sum's_error_in_the_conductance_percent": 0.6}, "LAK": {"specific_resistance_fOhm_m2": 4.19, "conductance_per_fOhm_m2": 0.1507, "perfect_crystal's_ballistic_conductance_per_fOhm_m2": {"lower grain": 0.403, "upper grain": 0.414}, "percent_of_channels_reflected": {"lower grain": 62.6, "upper grain": 63.6}, "percent_that_must_reflect_for_want_of_a_channel_at_the_same_wavevector_of_this_cell": {"lower grain": 11.0, "upper grain": 13.0}, "program's_estimate_of_the_k_sum's_error_in_the_conductance_percent": 0.6}}, "range_across_methods_as_percent_of_their_mean": 12.4, "resistivity_that_one_such_boundary_across_a_line_every_10_nm_would_add_uOhm_cm": {"r²SCAN": 38.6, "PBEsol": 37.0, "LAK": 41.9}, "copper_calculated_likewise": {"boundary": "Σ5 (210)[001] symmetric tilt boundary", "specific_resistance_fOhm_m2": {"r²SCAN": 0.142, "PBEsol": 0.14, "LAK": 0.146}, "this_boundary's_over_that": {"r²SCAN": 27, "PBEsol": 26, "LAK": 29}}, "the_boundary": {"about": "In r²SCAN, for the clean boundary in the periodic bicrystal. A bond joins unlike atoms within 3.22 Å. An atom is disturbed if its neighbours lie, as a root mean square, over a tenth of the shortest bond from their places in either grain.", "lattice_constants_A": [2.979, 2.979, 2.979], "energy_J_m2": 1.681, "excess_volume_A3_per_A2": 0.46, "repeat's_area_A2": 65.2, "the_boundary's_plane_is": "no mirror or glide plane", "disturbed_atoms_per_nm2": 33.7, "net_bonds_missing_per_nm2": 12.3, "shortest_distances_A": {"bicrystal": {"Al–Al": 2.63, "Al–Rh": 2.29, "Rh–Rh": 2.75}, "bulk": {"Al–Al": 2.98, "Al–Rh": 2.58, "Rh–Rh": 2.98}}}, "its_electrons": {"method": "r²SCAN", "percent_reflected_at_0.15_eV_below_the_Fermi_level_at_it_and_0.15_eV_above": [66, 62, 63], "least_and_most_Bader_charge_e": {"between_the_crystals": {"Al": [1.7, 2.16], "Rh": [-2.68, -1.46]}, "in_the_lower_crystal": {"Al": 2.15, "Rh": -2.14}}}, "structure": {"repeat_in_the_plane_A": [[4.2123, 0.0, 0.0], [0.0, 15.477, 0.0]], "lower_crystal": {"fills_the_heights_below_A": 3.06, "vectors_A": [[4.2123, 0.0, 0.0], [0.0, 15.477, 0.0], [-2.1061, 6.3054, 0.4053]], "atoms_A": [["Rh", 2.106, 16.337, 3.668], ["Al", 2.106, 15.477, 6.1]]}, "atoms_between_A": [["Al", 0.0, 2.292, 3.262], ["Rh", 0.0, 10.03, 3.258], ["Al", 2.106, 8.595, 3.659], ["Rh", 2.106, 0.865, 3.675], ["Al", 0.0, 14.91, 4.071], ["Rh", 0.0, 7.161, 4.071], ["Al", 2.106, 5.731, 4.481], ["Rh", 2.106, 13.479, 4.478], ["Al", 0.0, 12.049, 4.861], ["Rh", 0.0, 4.3, 4.889], ["Al", 2.106, 2.87, 5.304], ["Rh", 2.106, 10.604, 5.267], ["Al", 0.0, 9.165, 5.679], ["Rh", 0.0, 1.438, 5.702], ["Al", 2.106, 0.01, 6.12], ["Rh", 2.106, 7.73, 6.086], ["Rh", 0.0, 14.053, 6.495], ["Al", 0.0, 6.308, 6.507], ["Al", 2.106, 12.623, 6.912], ["Rh", 2.106, 4.882, 6.929], ["Rh", 0.0, 11.185, 7.247], ["Al", 0.0, 3.452, 7.316], ["Al", 2.106, 9.746, 7.701], ["Rh", 2.106, 2.02, 7.732], ["Rh", 0.0, 8.304, 8.081], ["Al", 0.0, 0.569, 8.159], ["Rh", 2.106, 14.627, 8.526], ["Al", 2.106, 6.891, 8.585], ["Al", 0.0, 13.185, 8.927], ["Rh", 0.0, 5.465, 8.946], ["Rh", 2.106, 11.762, 9.279], ["Al", 2.106, 4.026, 9.433], ["Al", 0.0, 10.366, 9.617], ["Rh", 0.0, 2.615, 9.713], ["Rh", 2.106, 8.892, 10.078], ["Al", 2.106, 1.148, 10.215], ["Rh", 0.0, 15.148, 10.542], ["Al", 0.0, 7.45, 10.604], ["Rh", 2.106, 6.052, 11.037], ["Al", 2.106, 13.712, 11.072], ["Rh", 0.0, 12.317, 11.271], ["Al", 0.0, 4.67, 11.372], ["Rh", 0.0, 9.557, 11.887], ["Rh", 2.106, 3.223, 11.884], ["Al", 0.0, 1.701, 11.947], ["Al", 2.106, 11.065, 12.131], ["Al", 2.106, 8.104, 12.54], ["Rh", 2.106, 0.188, 12.579], ["Rh", 0.0, 6.616, 13.206], ["Al", 0.0, 14.136, 13.297], ["Al", 0.0, 3.746, 13.843], ["Rh", 0.0, 11.568, 13.912], ["Al", 0.0, 9.026, 14.131], ["Rh", 0.0, 1.215, 14.186], ["Al", 2.106, 5.548, 14.781], ["Rh", 2.106, 13.362, 15.02], ["Al", 2.106, 10.77, 15.033], ["Rh", 2.106, 3.012, 15.081], ["Rh", 2.106, 8.055, 15.105], ["Al", 2.106, 0.375, 15.114], ["Rh", 0.0, 4.742, 16.2], ["Al", 0.0, 12.479, 16.215], ["Al", 0.0, 7.22, 16.248], ["Rh", 0.0, 9.853, 16.37], ["Rh", 0.0, 14.982, 16.385], ["Al", 0.0, 2.169, 16.381], ["Al", 2.106, 3.837, 17.438], ["Al", 2.106, 14.121, 17.459], ["Rh", 2.106, 6.376, 17.494], ["Al", 2.106, 8.96, 17.505], ["Rh", 2.106, 11.558, 17.51], ["Rh", 2.106, 1.251, 17.552], ["Al", 0.0, 5.52, 18.681], ["Rh", 0.0, 8.1, 18.726], ["Al", 0.0, 0.363, 18.723], ["Rh", 0.0, 2.966, 18.755], ["Rh", 0.0, 13.248, 18.739], ["Al", 0.0, 10.702, 18.739], ["Rh", 2.106, 14.975, 19.946], ["Al", 2.106, 12.404, 19.93], ["Rh", 2.106, 9.817, 19.942], ["Al", 2.106, 7.23, 19.916], ["Rh", 2.106, 4.664, 19.933], ["Al", 2.106, 2.087, 19.938], ["Rh", 0.0, 1.215, 21.165], ["Al", 0.0, 14.114, 21.149], ["Rh", 0.0, 11.531, 21.162], ["Al", 0.0, 8.951, 21.151], ["Rh", 0.0, 6.376, 21.147], ["Al", 0.0, 3.804, 21.159]], "upper_crystal": {"fills_the_heights_above_A": 21.759, "vectors_A": [[-4.2123, 0.0, 0.0], [0.0, -5.159, 0.0], [2.1061, 1.7197, 1.216]], "atoms_A": [["Rh", 4.212, 13.248, 18.719], ["Al", 4.212, 10.669, 18.719]]}}, "run_times": ["r²SCAN relaxation between two leads, in our DFT code (160 atoms): 103 s on 32 vCPUs (AMD EPYC).", "r²SCAN transmission in our DFT code (236 atoms): 3,548 s on 32 vCPUs (AMD EPYC).", "PBEsol transmission in our DFT code (236 atoms): 2,584 s on 32 vCPUs (AMD EPYC).", "LAK transmission in our DFT code (236 atoms): 23,415 s on 32 vCPUs (Intel Xeon)."]}